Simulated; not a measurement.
{"formula": "Hf3GeC2", "space_group": "P6_3/mmc", "property": "band gap", "method": {"name": "HSE06, without phonons or spin–orbit coupling", "program": "dft", "known_error": "In our tests HSE06 closed several narrow gaps, of up to 0.3 eV, and an optical one of 0.75 eV. A zero can also be false where the real crystal has a lower symmetry."}, "structure": {"cell": {"a": 3.307, "c": 18.679}, "sites": [["Hf", "2a", 0, 0, 0], ["Hf", "4f", "1/3", "2/3", 0.1366], ["Ge", "2b", 0, 0, 0.25], ["C", "4f", "1/3", "2/3", 0.5736]], "relaxed_in": "r²SCAN", "starting_structure": "a calculated one, made by putting other elements into a structure from the Materials Project or the Crystallography Open Database and relaxing it with the learned potential PET-OMat"}, "values": {"band_gap_eV": 0.0}, "ground_state": {"method": "r²SCAN", "program": "dft", "energy_above_hull_meV_per_atom": 0, "band_gap_eV": 0.0, "band_gap_with_spin_orbit_eV": 0.0, "magnetic_order": "none"}, "run_times": {"this_property": ["HSE06 single point with band energies (12 atoms, 128 k-points, bands at 3 k-points): 32 s on 16 vCPUs (AMD EPYC)."]}}